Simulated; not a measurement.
{"formula": "Ru2NiSi", "space_group": "P4/mmm", "property": "band gap", "method": {"name": "HSE06, without phonons or spin–orbit coupling", "program": "dft", "known_error": "In our tests HSE06 closed several narrow gaps, of up to 0.3 eV, and an optical one of 0.75 eV. A zero can also be false where the real crystal has a lower symmetry."}, "values": {"band_gap_eV": 0.0}, "structure": {"cell": {"a": 4.096, "c": 2.894}, "sites": [["Ru", "2e", 0, 0.5, 0.5], ["Ni", "1a", 0, 0, 0], ["Si", "1c", 0.5, 0.5, 0]], "relaxed_in": "r²SCAN", "starting_structure": "a calculated one from the Alexandria database"}, "ground_state": {"method": "r²SCAN", "program": "dft", "energy_above_hull_meV_per_atom": 63, "band_gap_eV": 0.0, "magnetic_order": "none"}, "run_times": {"this_property": ["HSE06 single point with band energies (4 atoms, 441 k-points, bands at 8 k-points): 10 s on 16 vCPUs (AMD EPYC)."]}}